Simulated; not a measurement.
{"formula": "SrGa2Te2Se2", "space_group": "Cccm", "property": "relaxed structure and formation energy", "method": {"name": "r²SCAN+rVV10", "program": "dft", "known_error": "On compounds with a large volume per atom in our tests, it missed measured formation enthalpies by 0.06 eV per atom and volumes by 1.7% on average. Its competing phases and elements may have used one too. Put on one zero, their energies agreed within 0.13 meV per atom in nine of ten, but about one magnetic run in fifty ended in another state."}, "notes": ["A learned potential took the relaxation's first steps, and DFT finished it. No distortion of lower symmetry was looked for, except any that an order of spins or orbitals brings, so the crystal may be unstable against one.", "The values with spin–orbit coupling rest on a further run, with no atom moved. All the others leave it out.", "The hull is built from a list of measured and predicted phases of these elements, in the same method. Most of those were relaxed by a learned potential and then loosely by DFT, which in a few left the potential's cell as it was.", "Our list of phases has no other structure of this formula, so none was compared.", "The gap in r²SCAN+rVV10 is typically 20 to 30% too narrow, by our tests."], "structure": {"cell": {"a": 6.536, "b": 11.247, "c": 11.407}, "sites": [["Sr", "4a", 0, 0, 0.25], ["Ga", "8l", 0.0121, 0.2629, 0], ["Te", "8k", 0.25, 0.25, 0.3258], ["Se", "8l", 0.228, 0.0843, 0]], "relaxed_in": "r²SCAN+rVV10", "before_relaxation": {"source": "a calculated one, made by putting other elements into a structure from the Materials Project or the Crystallography Open Database and relaxing it with the learned potential PET-OMat", "space_group": "Cccm", "cell": {"a": 6.614, "b": 11.484, "c": 11.57}, "sites": [["Sr", "4a", 0, 0, 0.25], ["Ga", "8l", 0.0114, 0.2637, 0], ["Te", "8k", 0.25, 0.25, 0.3253], ["Se", "8l", 0.2252, 0.0861, 0]]}}, "values": {"formation_energy_eV_per_atom": -1.034, "energy_above_hull_meV_per_atom": 21, "cohesive_energy_eV_per_atom": 3.67, "band_gap_eV": 1.3, "gap_is_direct": false, "least_direct_gap_eV": 1.39, "density_g_per_cm3": 5.07, "volume_Å3_per_atom": 29.95, "magnetic_order": "none", "formation_energy_with_spin_orbit_eV_per_atom": -1.03, "band_gap_with_spin_orbit_eV": 1.24, "least_direct_gap_with_spin_orbit_eV": 1.35, "dimensions_of_bonding": 3, "is_polar": false, "nearest_neighbours_Å": {"Ga–Se": 2.42, "Ga–Te": 2.63, "Sr–Se": 3.35}, "neighbours": {"Sr": "4 Se at 3.35 Å and 4 Te at 3.37 Å", "Ga": "2 Se at 2.42 and 2.45 Å and 2 Te at 2.63 Å [GaSe₂Te₂ tetrahedron, angles 98 to 120°]", "Te": "2 Ga at 2.63 Å (82° apart) and 2 Sr at 3.37 Å", "Se": "2 Ga at 2.42 and 2.45 Å (80° apart) and 2 Sr at 3.35 Å"}, "shortest_distances_of_other_pairs_Å": {"Ga–Ga": 3.12}, "lowest_mixture_of_other_formulas": [{"formula": "SrGa2Te4", "space_group": "Cccm", "share_of_atoms": 0.5, "formation_energy_eV_per_atom": -0.876, "structure_is_from": "the Materials Project"}, {"formula": "SrGa2Se4", "space_group": "Fddd", "share_of_atoms": 0.5, "formation_energy_eV_per_atom": -1.235, "structure_is_from": "OQMD"}], "energy_above_that_mixture_meV_per_atom": 21}, "notes_on_the_results": {"notes": ["Through its 4 Te and 4 Se, Sr shares edges with 2 Sr and 4 Ga, and corners with 4 Sr and 8 Ga. Through its 2 Te and 2 Se, Ga shares edges with 2 Sr and 2 Ga, and corners with 4 Sr.", "The formation energy is relative to fcc Sr (ferromagnetic in r²SCAN+rVV10, unlike the real metal; the moments lower that metal by about 8 meV per Sr atom), α-Ga, trigonal Te and trigonal Se.", "No moments survive from a start with parallel spins.", "The band gap is indirect, from a point near k = (0, 0.48, 0) to the zone-boundary point k = (0, 1, 0). At their nearest, the two edges' k-points lie 0.29 Å⁻¹ apart. The least direct gap lies at the zone-boundary point k = (0, 1, 0). Here k is in the reciprocal axes of the conventional cell."]}, "run_times": {"relaxation_and_ground_state": ["The learned potential PET-MAD, first guess at the structure, which DFT may not use (14 atoms): 16 s on 4 vCPUs (Intel Xeon).", "r²SCAN+rVV10 single point, 3 runs (14 atoms): from 16 s (24 k-points, spin-polarised) to 32 s (108 k-points) on 4 vCPUs, summing to 66 s.", "r²SCAN+rVV10 relaxation (14 atoms, 24 k-points, 5 steps): 23 s on 4 vCPUs (Intel Xeon 6975P-C).", "r²SCAN+rVV10 single point with band energies, 3 runs (14 atoms, 24 k-points): from 13 s (bands at 11 k-points) to 27 s (bands at 55 k-points) on 4 vCPUs, summing to 53 s.", "r²SCAN+rVV10+SOC single point with band energies (14 atoms, 18 k-points, bands at 12 k-points): 16 s on 16 vCPUs (AMD EPYC).", "Together these used 15 vCPU-minutes."]}}